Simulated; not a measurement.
{"formula": "YCr2SiC", "space_group": "Cmcm", "property": "surface energy and work function", "of": {"face": "(1 1 2)", "termination": "Cr, with Si at 0.15 Å beneath it as cut"}, "method": {"name": "r²SCAN on a slab", "program": "dft", "known_error": "In our r²SCAN tests on four faces of Fe and Ni, work functions were 0.25 to 1.0 eV too low, and Fe's mean surface energy matched measurement; other magnets' are untested."}, "notes": ["The slab was started in the crystal's magnetic order, and no other was tried at the face.", "The surface stress is rough: in our test on one face of a metal, it went from 0.8 to 1.9 N/m with the mesh and the thickness.", "The moments are sizes, for each element's outermost atoms, however deep those lie. Each is within a sphere whose radius is about 0.4 of its atom's shortest bond, so a change in that bond at the face changes the value by that alone.", "The cut breaks 13.7 Y–Cr (3.24 to 3.27 Å), 10.3 Cr–Si (2.45 to 2.47 Å), 6.9 Cr–Cr (2.67 to 2.76 Å), 6.9 Y–C (2.66 Å), 3.4 Y–Si (3.08 Å) and 3.4 Y–Y (3.69 Å) bonds per nm², for the two new faces together.", "The slab is bare and stoichiometric. A learned potential (PET-OMat) chose its cut and starting positions, from which r²SCAN relaxed it. A reconstruction may have been missed, and no other thickness was tried.", "The remaining notes are on the crystal's structure and ground state.", "r²SCAN puts the magnetic metals Cr, Fe and Co too low in energy beside many of their compounds, so one that has been made can seem unstable, most of all where that element is among its competing phases.", "r²SCAN can give a metal moments that are too large, or that the real one lacks, and can choose the wrong order."], "structure": {"cell": {"a": 3.842, "b": 10.769, "c": 7.176}, "sites": [["Y", "4c", 0, 0.4602, 0.25], ["Cr", "8f", 0, 0.1687, 0.0642], ["Si", "4c", 0, 0.7369, 0.25], ["C", "4a", 0, 0, 0]], "relaxed_in": "r²SCAN", "starting_structure": "a calculated one, made by putting other elements into a structure from the Materials Project or the Crystallography Open Database and relaxing it with the learned potential PET-OMat", "slab": {"atoms": 100, "thickness_A": 12.7, "surface_cell": {"a": 10.51, "b": 11.43, "gamma": 75.8}}}, "values": {"surface_energy_J_per_m2": 1.66, "work_function_eV": 4.07, "tensile_surface_stress_averaged_over_directions_N_per_m": 0.6, "outer_atoms_move_out_from_slab_middle_A": {"Cr": -0.09}, "moment_within_spheres_of_topmost_atoms_μB": {"Cr": 2.3}, "their_moment_within_spheres_in_the_crystal_μB": {"Cr": 1.86}}, "ground_state": {"method": "r²SCAN", "program": "dft", "energy_above_hull_meV_per_atom": 1, "magnetic_order": "antiferromagnetic"}, "run_times": {"this_property": ["The learned potential PET-OMat, first guess at the structure, which DFT may not use (20 atoms): 10 s on 4 vCPUs (AMD EPYC).", "The learned potential PET-OMat, screening and relaxations of candidate slabs, 4 runs: from 31 s (at most 96 atoms, 1 face) to 4.1 min (at most 148 atoms, 6 faces) on 16 vCPUs, summing to 9.2 min.", "r²SCAN relaxation in a fixed cell, 3 runs (spin-polarised, cell with vacuum, 5 steps): from 87 s (40 atoms, 40 k-points) to 4.1 min (100 atoms, 16 k-points) on 16 vCPUs (AMD EPYC), summing to 7.4 min.", "r²SCAN single point, 6 runs (spin-polarised): from 36 s (20 atoms, 816 k-points) to 7.3 min (100 atoms, 30 k-points, cell with vacuum) on 16 vCPUs, summing to 14 min.", "Together these used 8.1 vCPU-hours.", "These runs were for 3 cuts of its faces together."]}}